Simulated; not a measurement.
{"formula": "TiOCl", "space_group": "Pmmn", "property": "band gap and magnetic moments under pressure", "method": {"name": "r²SCAN+U+rVV10 (U = 1.4 eV on Ti), from cells of slightly less and more volume with the shape and atoms relaxed, at 0 K", "program": "dft", "known_error": "In our tests of r²SCAN on nine mostly stiff crystals without moments, the gap's dE/d ln V was on average 1.0 eV from the measured one and its dE/dP 7 meV per GPa, though a soft crystal's error per GPa can be many times that, and those tests say nothing of a magnet's slopes."}, "notes": ["Its molecules, chains or layers are only weakly bound to one another, so the modulus, and any slope per GPa, is rough.", "The remaining notes are on the crystal's structure and ground state.", "r²SCAN+U+rVV10 can choose the wrong magnetic order, or give one to a crystal that really has none.", "A U can give moments to a compound with one d electron that really has none, as it does the metal SrVO₃, and VO₂, whose ions really pair."], "caution": "Some of these results are doubtful; see the notes after them.", "values": {"gap_slope_with_pressure_meV_per_GPa": -7.0, "gap_slope_with_log_volume_eV": 0.21, "least_direct_gap_slope_with_log_volume_eV": 0.38, "log_moment_slope_with_log_volume": 0.07, "hydrostatic_bulk_modulus_GPa": 29.9}, "measured": ["The measured bulk modulus is 31 GPa, at room temperature, by x-ray diffraction under pressure, on a powder (Kuntscher et al., arXiv:0806.2396, 2008).", "A bulk modulus that is fitted to volumes under pressure depends on how fast the fit lets it rise with pressure, and can be off by several per cent. At room temperature it also tends to lie below its value at 0 K.", "Measured: bulk modulus 31 GPa (orthorhombic layered oxyhalide, ambient-pressure phase, 300 K, synchrotron x-ray powder diffraction)."], "structure": {"origin_choice": 2, "cell": {"a": 3.414, "b": 3.774, "c": 7.973}, "sites": [["Ti", "2a", 0.25, 0.25, 0.1204], ["O", "2b", 0.25, 0.75, 0.0549], ["Cl", "2b", 0.25, 0.75, 0.6654]], "relaxed_in": "r²SCAN+U+rVV10 (U = 1.4 eV on Ti)", "starting_structure": "a measured one from the Crystallography Open Database"}, "ground_state": {"method": "r²SCAN+U+rVV10", "program": "dft", "energy_above_hull_meV_per_atom": 0, "band_gap_eV": 1.39, "magnetic_order": "antiferromagnetic"}, "notes_on_the_results": {"notes": ["With 2% less and more volume (steps of 0.02 in ln V), and the shape and atoms relaxed, in the same magnetic order, the pressure changes by +0.69 and −0.51 GPa, which is a bulk modulus of 29.9 GPa. Each 1% of volume changes a by 0.11%, b by 0.05% and c by 0.84%.", "The r²SCAN+U+rVV10 gap changes by −5 meV when squeezed and by +3 meV when stretched, so dE/d ln V is 0.21 eV and dE/dP is −7.0 meV per GPa.", "The least direct gap changes by −9 meV when squeezed and by +6 meV when stretched, so its dE/d ln V is 0.38 eV and its dE/dP is −12.8 meV per GPa.", "The integral of the spin density's size, which is 0.35 μB per atom, changes by −0.16% when squeezed and by +0.14% when stretched, so d ln m/d ln V is 0.07.", "A slope of under 1 eV in the volume is within the method's error, so even its sign is unsure."]}, "run_times": {"this_property": ["r²SCAN+U+rVV10 relaxation in a fixed cell, 7 runs (12 atoms, 192 k-points, spin-polarised): from 20 s (2 steps) to 41 s (4 steps) on 16 vCPUs (AMD EPYC), summing to 3.6 min.", "r²SCAN+U+rVV10 single point with band energies, 3 runs (12 atoms, 192 k-points, bands at 58 k-points, spin-polarised): 24 to 26 s each on 16 vCPUs (AMD EPYC), summing to 74 s.", "Together these used 77 vCPU-minutes."]}}